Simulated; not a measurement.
{"formula": "K2MnSi3O8", "space_group": "P1", "property": "magnetic ground state among collinear orders", "method": {"name": "r²SCAN+U (U = 1.7 eV on Mn)", "program": "dft", "known_error": "On oxides and halides with a U in our tests, it told rightly whether a magnet has a net moment or is an antiferromagnet in 158 of 184, missed measured ordered moments by 0.3 μB on average, and gave an order to 10 of 11 that really have none. Its competing phases and elements may have used any of our builds. Put on one zero, their energies agreed within 0.13 meV per atom in nine of ten, but about one magnetic run in fifty ended in another state."}, "notes": ["The moments are spins alone, and a site's is that within a sphere whose radius is about 0.4 of its atom's shortest bond.", "A label such as O4 counts that element's sites, in the structure's order.", "In our tests on oxides of divalent Mn or Ni, the gap in r²SCAN with a U was mostly too narrow, by up to 1.8 eV."], "caution": "Some of these results are doubtful; see the notes after them.", "structure": {"cell": {"a": 5.164, "b": 6.803, "c": 6.847, "alpha": 78.61, "beta": 68.37, "gamma": 68.12}, "sites": [["K", "1a", 0, 0, 0], ["K", "1a", 0.0672, 0.3796, 0.385], ["Mn", "1a", 0.7267, 0.5744, 0.961], ["Si", "1a", 0.3225, 0.7782, 0.4429], ["Si", "1a", 0.3914, 0.3961, 0.7782], ["Si", "1a", 0.6586, 0.983, 0.5867], ["O", "1a", 0.0048, 0.9703, 0.459], ["O", "1a", 0.1264, 0.3772, 0.9877], ["O", "1a", 0.2674, 0.6368, 0.6663], ["O", "1a", 0.4238, 0.643, 0.2493], ["O", "1a", 0.4593, 0.2345, 0.5978], ["O", "1a", 0.5623, 0.8925, 0.4255], ["O", "1a", 0.6088, 0.8672, 0.8142], ["O", "1a", 0.6983, 0.3598, 0.808]], "relaxed_in": "r²SCAN+U (U = 1.7 eV on Mn)", "starting_structure": "a guess, made by putting other elements into another crystal's structure, and relaxing or resizing it with learned potentials"}, "values": {"magnetic_order": "ferromagnetic", "kind_of_order_is_decided_in_this_method": false, "net_moment_μB_per_formula_unit": 5.0, "magnetisation_T": 0.28, "site_moments_μB": {"Mn": 4.05, "O4": 0.03, "O8": 0.04}, "list_of_orders": [{"order": "spins opposed in all of the Mn–Mn pairs at 5.16 Å, all at 6.80 Å and half at 6.84 Å", "energy_meV_per_magnetic_atom": -0.2}, {"order": "spins opposed in all of the Mn–Mn pairs at 5.16 Å, none at 6.80 Å and half at 6.84 Å", "energy_meV_per_magnetic_atom": -0.2}, {"order": "spins opposed in all of the Mn–Mn pairs at 5.16 Å, all at 6.80 Å and none at 6.84 Å", "energy_meV_per_magnetic_atom": -0.2}, {"order": "spins opposed in all of the Mn–Mn pairs at 5.16 Å, none at 6.80 Å and all at 6.84 Å", "energy_meV_per_magnetic_atom": -0.2}, {"order": "parallel spins", "energy_meV_per_magnetic_atom": 0}]}, "ground_state": {"method": "r²SCAN+U", "program": "dft", "energy_above_hull_meV_per_atom": 4}, "notes_on_the_results": {"notes": ["By their coarse meshes of k-points, the list's energies can be several meV off.", "The lowest orders that were compared lie within 1 meV per magnetic atom of each other, so in this method the crystal would order only below about 10 K, if at all, unless other pairs of spins couple more strongly.", "The magnetic order is undecided, since the lowest states are too close to rank with confidence. One of them has opposed spins and no net moment, and the values are for another.", "No state is clearly lower than this one, of those found from eight collinear starts. The list's distances and energies, per Mn, are from rougher runs with fewer k-points, on the structure relaxed from parallel spins. With the full k-points, and relaxed only where that promised a gain, the best other state lies 0.2 meV per Mn lower. That is so slight that parallel spins are shown by convention. The gap depends on the order: in r²SCAN+U and on the same k-points, another state, with opposed spins and no net moment, has a gap that is 0.20 eV wider. The list leaves out further states, from −0.1 up."]}}